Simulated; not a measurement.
{"series": "N on the Si site of Si in a stack of Si₀.₇₅Ge₀.₂₅ on Si(001), by its depth at interface 1, the (001) interface of Si₀.₇₅Ge₀.₂₅ under Si", "what_changes": "its depth, and with it the local bonds and strain, and the potential of any built-in field, which in a glass is an accident of this small cell", "about": "These values are gathered from the members' own records, and the series may have further members that aren't given here. A pair of members is compared in the methods that have both. The methods disagree on it if two put it in opposite orders, each by more than any stated margin, and it's otherwise too close to tell if one is within that margin. Signs are counted likewise. A percentage is null where the mean size is within the margin. Agreement between methods doesn't show that they're right.", "quantities": [{"quantity": "the level +1/0, in eV over the valence edge of Si₀.₇₅Ge₀.₂₅", "methods_and_checks": ["Plane-wave PAW DFT, with waves that fade out about a cutoff of 510 eV and end at 561, the one k-point (¼, ¼, ¼) and 0.01 eV of Gaussian smearing. The meta-GGA r²SCAN and the screened hybrid HSE06 each relaxed all the atoms, at a fixed lattice. Each cell is a periodic stack of 200 to 350 atoms or so, and a charge's images are corrected for in a model of layered dielectrics. Each charge has the lowest form that a search found near that site with the charge kept at the defect. Where a level lies outside the stack's gap, one of its charges is only metastable, and may lie several eV over a form that gives its carrier to the bands. A layer's band edges are calculated apart, in the same functional on a k-mesh, and lined up by the potential at its inner atoms. They are the bulk material's, and lack a thin layer's confinement, though a monolayer's are those of the lone sheet. A crystal's have r²SCAN's shift from spin–orbit coupling, which nothing else has, and a glass's lie in the tails of its bands. Against 10 measured levels of dangling bonds at Si and SiC under SiO₂, HSE06 was 0.58 eV off on average (28% of the gap). That failed our check, as it did no better between like cases than predicting no change. On Si its +1/0 levels were on average 0.31 eV too low (28%), and its 0/−1 levels 0.13 eV too high (12%). On SiC those of a C adatom over a second-layer C, which may not be the measured centre, were 2.01 eV too high (62%). Against 46 measured levels of main-group defects in bulk crystals, placed in the middle of such stacks' channels, HSE06 gave a value for 43, and was 0.13 eV off on average (7% of the gap). That missed our marks, but beat predicting no change between like cases. Against 24 measured levels of transition metals placed likewise, HSE06 was 0.18 eV off on average (13% of the gap). That passed our check. Against 7 measured valence offsets of heterojunctions, HSE06 was 0.12 eV off on average (23% of their size). That missed our marks, but beat predicting no change between like cases. HSE06's isotropic hyperfine couplings were a median of 22% from 9 measured ones. That missed our marks, but beat predicting no change between like cases."], "members": [{"member": "0.3 Å into the Si from interface 1, the (001) interface of Si₀.₇₅Ge₀.₂₅ under Si (at Si125, which was bonded to four Si)", "HSE06": 0.13, "HISS": 0.15, "TASK": -0.14, "r²SCAN": -0.14}, {"member": "2.4 Å into the Si from interface 1, the (001) interface of Si₀.₇₅Ge₀.₂₅ under Si (at Si140, which was bonded to four Si)", "HSE06": 0.13, "HISS": 0.15, "TASK": -0.15, "r²SCAN": -0.13}, {"member": "3.7 Å into the Si from interface 1, the (001) interface of Si₀.₇₅Ge₀.₂₅ under Si (at Si145, which was bonded to four Si)", "HSE06": 0.17, "HISS": 0.19, "TASK": -0.11, "r²SCAN": -0.1}, {"member": "7.2 Å into the Si from interface 1, the (001) interface of Si₀.₇₅Ge₀.₂₅ under Si (at Si180, which was bonded to four Si)", "HSE06": 0.19, "HISS": 0.22, "TASK": -0.09, "r²SCAN": -0.08}], "agreement": {"margin": 0.05, "HISS against HSE06": {"on_each_member's_sign": {"agree": 4, "disagree": 0}, "on_each_pair's_order": {"agree": 2, "disagree": 0, "too_close_to_tell": 4}, "mean_difference": 0.0225, "mean_absolute_difference_as_percent_of_the_mean_size": 14.5, "mean_absolute_difference_in_changes_between_members_as_percent_of_their_mean_size": null}, "TASK against HSE06": {"on_each_member's_sign": {"agree": 0, "disagree": 4}, "on_each_pair's_order": {"agree": 1, "disagree": 0, "too_close_to_tell": 5}, "mean_difference": -0.278, "mean_absolute_difference_as_percent_of_the_mean_size": 179.0, "mean_absolute_difference_in_changes_between_members_as_percent_of_their_mean_size": null}, "r²SCAN against HSE06": {"on_each_member's_sign": {"agree": 0, "disagree": 4}, "on_each_pair's_order": {"agree": 1, "disagree": 0, "too_close_to_tell": 5}, "mean_difference": -0.268, "mean_absolute_difference_as_percent_of_the_mean_size": 172.6, "mean_absolute_difference_in_changes_between_members_as_percent_of_their_mean_size": null}}}, {"quantity": "the level 0/−1, in eV over the valence edge of Si₀.₇₅Ge₀.₂₅", "methods_and_checks": ["Plane-wave PAW DFT, with waves that fade out about a cutoff of 510 eV and end at 561, the one k-point (¼, ¼, ¼) and 0.01 eV of Gaussian smearing. The meta-GGA r²SCAN and the screened hybrid HSE06 each relaxed all the atoms, at a fixed lattice. Each cell is a periodic stack of 200 to 350 atoms or so, and a charge's images are corrected for in a model of layered dielectrics. Each charge has the lowest form that a search found near that site with the charge kept at the defect. Where a level lies outside the stack's gap, one of its charges is only metastable, and may lie several eV over a form that gives its carrier to the bands. A layer's band edges are calculated apart, in the same functional on a k-mesh, and lined up by the potential at its inner atoms. They are the bulk material's, and lack a thin layer's confinement, though a monolayer's are those of the lone sheet. A crystal's have r²SCAN's shift from spin–orbit coupling, which nothing else has, and a glass's lie in the tails of its bands. Against 10 measured levels of dangling bonds at Si and SiC under SiO₂, HSE06 was 0.58 eV off on average (28% of the gap). That failed our check, as it did no better between like cases than predicting no change. On Si its +1/0 levels were on average 0.31 eV too low (28%), and its 0/−1 levels 0.13 eV too high (12%). On SiC those of a C adatom over a second-layer C, which may not be the measured centre, were 2.01 eV too high (62%). Against 46 measured levels of main-group defects in bulk crystals, placed in the middle of such stacks' channels, HSE06 gave a value for 43, and was 0.13 eV off on average (7% of the gap). That missed our marks, but beat predicting no change between like cases. Against 24 measured levels of transition metals placed likewise, HSE06 was 0.18 eV off on average (13% of the gap). That passed our check. Against 7 measured valence offsets of heterojunctions, HSE06 was 0.12 eV off on average (23% of their size). That missed our marks, but beat predicting no change between like cases. HSE06's isotropic hyperfine couplings were a median of 22% from 9 measured ones. That missed our marks, but beat predicting no change between like cases."], "members": [{"member": "0.3 Å into the Si from interface 1, the (001) interface of Si₀.₇₅Ge₀.₂₅ under Si (at Si125, which was bonded to four Si)", "HSE06": 0.61, "HISS": 0.91, "TASK": 0.52, "r²SCAN": 0.4}, {"member": "2.4 Å into the Si from interface 1, the (001) interface of Si₀.₇₅Ge₀.₂₅ under Si (at Si140, which was bonded to four Si)", "HSE06": 0.62, "HISS": 0.91, "TASK": 0.53, "r²SCAN": 0.4}, {"member": "3.7 Å into the Si from interface 1, the (001) interface of Si₀.₇₅Ge₀.₂₅ under Si (at Si145, which was bonded to four Si)", "HSE06": 0.62, "HISS": 0.91, "TASK": 0.53, "r²SCAN": 0.4}, {"member": "7.2 Å into the Si from interface 1, the (001) interface of Si₀.₇₅Ge₀.₂₅ under Si (at Si180, which was bonded to four Si)", "HSE06": 0.63, "HISS": 0.92, "TASK": 0.53, "r²SCAN": 0.41}], "agreement": {"margin": 0.05, "HISS against HSE06": {"on_each_member's_sign": {"agree": 4, "disagree": 0}, "on_each_pair's_order": {"agree": 0, "disagree": 0, "too_close_to_tell": 6}, "mean_difference": 0.293, "mean_absolute_difference_as_percent_of_the_mean_size": 47.2, "mean_absolute_difference_in_changes_between_members_as_percent_of_their_mean_size": null}, "TASK against HSE06": {"on_each_member's_sign": {"agree": 4, "disagree": 0}, "on_each_pair's_order": {"agree": 0, "disagree": 0, "too_close_to_tell": 6}, "mean_difference": -0.0925, "mean_absolute_difference_as_percent_of_the_mean_size": 14.9, "mean_absolute_difference_in_changes_between_members_as_percent_of_their_mean_size": null}, "r²SCAN against HSE06": {"on_each_member's_sign": {"agree": 4, "disagree": 0}, "on_each_pair's_order": {"agree": 0, "disagree": 0, "too_close_to_tell": 6}, "mean_difference": -0.217, "mean_absolute_difference_as_percent_of_the_mean_size": 35.1, "mean_absolute_difference_in_changes_between_members_as_percent_of_their_mean_size": null}}}, {"quantity": "the formation energy of charge +1, in eV, with atoms exchanged with their elements and the Fermi level at the valence edge of Si₀.₇₅Ge₀.₂₅", "methods_and_checks": ["Plane-wave PAW DFT, with waves that fade out about a cutoff of 510 eV and end at 561, the one k-point (¼, ¼, ¼) and 0.01 eV of Gaussian smearing. The meta-GGA r²SCAN and the screened hybrid HSE06 each relaxed all the atoms, at a fixed lattice. Each cell is a periodic stack of 200 to 350 atoms or so, and a charge's images are corrected for in a model of layered dielectrics. Each charge has the lowest form that a search found near that site with the charge kept at the defect. Where a level lies outside the stack's gap, one of its charges is only metastable, and may lie several eV over a form that gives its carrier to the bands. A layer's band edges are calculated apart, in the same functional on a k-mesh, and lined up by the potential at its inner atoms. They are the bulk material's, and lack a thin layer's confinement, though a monolayer's are those of the lone sheet. A crystal's have r²SCAN's shift from spin–orbit coupling, which nothing else has, and a glass's lie in the tails of its bands. Against 10 measured levels of dangling bonds at Si and SiC under SiO₂, HSE06 was 0.58 eV off on average (28% of the gap). That failed our check, as it did no better between like cases than predicting no change. On Si its +1/0 levels were on average 0.31 eV too low (28%), and its 0/−1 levels 0.13 eV too high (12%). On SiC those of a C adatom over a second-layer C, which may not be the measured centre, were 2.01 eV too high (62%). Against 46 measured levels of main-group defects in bulk crystals, placed in the middle of such stacks' channels, HSE06 gave a value for 43, and was 0.13 eV off on average (7% of the gap). That missed our marks, but beat predicting no change between like cases. Against 24 measured levels of transition metals placed likewise, HSE06 was 0.18 eV off on average (13% of the gap). That passed our check. Against 7 measured valence offsets of heterojunctions, HSE06 was 0.12 eV off on average (23% of their size). That missed our marks, but beat predicting no change between like cases. HSE06's isotropic hyperfine couplings were a median of 22% from 9 measured ones. That missed our marks, but beat predicting no change between like cases."], "members": [{"member": "0.3 Å into the Si from interface 1, the (001) interface of Si₀.₇₅Ge₀.₂₅ under Si (at Si125, which was bonded to four Si)", "HSE06": 1.53, "HISS": 1.64, "r²SCAN": 1.53}, {"member": "2.4 Å into the Si from interface 1, the (001) interface of Si₀.₇₅Ge₀.₂₅ under Si (at Si140, which was bonded to four Si)", "HSE06": 1.53, "HISS": 1.64, "r²SCAN": 1.52}, {"member": "3.7 Å into the Si from interface 1, the (001) interface of Si₀.₇₅Ge₀.₂₅ under Si (at Si145, which was bonded to four Si)", "HSE06": 1.55, "HISS": 1.66, "r²SCAN": 1.54}, {"member": "7.2 Å into the Si from interface 1, the (001) interface of Si₀.₇₅Ge₀.₂₅ under Si (at Si180, which was bonded to four Si)", "HSE06": 1.51, "HISS": 1.62, "r²SCAN": 1.51}], "agreement": {"margin": 0.05, "all methods": {"on_each_member's_sign": {"agree": 4, "disagree": 0}, "on_each_pair's_order": {"agree": 0, "disagree": 0, "too_close_to_tell": 6}}, "HISS against HSE06": {"on_each_member's_sign": {"agree": 4, "disagree": 0}, "on_each_pair's_order": {"agree": 0, "disagree": 0, "too_close_to_tell": 6}, "mean_difference": 0.11, "mean_absolute_difference_as_percent_of_the_mean_size": 7.2, "mean_absolute_difference_in_changes_between_members_as_percent_of_their_mean_size": null}, "r²SCAN against HSE06": {"on_each_member's_sign": {"agree": 4, "disagree": 0}, "on_each_pair's_order": {"agree": 0, "disagree": 0, "too_close_to_tell": 6}, "mean_difference": -0.005, "mean_absolute_difference_as_percent_of_the_mean_size": 0.3, "mean_absolute_difference_in_changes_between_members_as_percent_of_their_mean_size": null}}}, {"quantity": "the formation energy of charge 0, in eV, with atoms exchanged with their elements", "methods_and_checks": ["Plane-wave PAW DFT, with waves that fade out about a cutoff of 510 eV and end at 561, the one k-point (¼, ¼, ¼) and 0.01 eV of Gaussian smearing. The meta-GGA r²SCAN and the screened hybrid HSE06 each relaxed all the atoms, at a fixed lattice. Each cell is a periodic stack of 200 to 350 atoms or so, and a charge's images are corrected for in a model of layered dielectrics. Each charge has the lowest form that a search found near that site with the charge kept at the defect. Where a level lies outside the stack's gap, one of its charges is only metastable, and may lie several eV over a form that gives its carrier to the bands. A layer's band edges are calculated apart, in the same functional on a k-mesh, and lined up by the potential at its inner atoms. They are the bulk material's, and lack a thin layer's confinement, though a monolayer's are those of the lone sheet. A crystal's have r²SCAN's shift from spin–orbit coupling, which nothing else has, and a glass's lie in the tails of its bands. Against 10 measured levels of dangling bonds at Si and SiC under SiO₂, HSE06 was 0.58 eV off on average (28% of the gap). That failed our check, as it did no better between like cases than predicting no change. On Si its +1/0 levels were on average 0.31 eV too low (28%), and its 0/−1 levels 0.13 eV too high (12%). On SiC those of a C adatom over a second-layer C, which may not be the measured centre, were 2.01 eV too high (62%). Against 46 measured levels of main-group defects in bulk crystals, placed in the middle of such stacks' channels, HSE06 gave a value for 43, and was 0.13 eV off on average (7% of the gap). That missed our marks, but beat predicting no change between like cases. Against 24 measured levels of transition metals placed likewise, HSE06 was 0.18 eV off on average (13% of the gap). That passed our check. Against 7 measured valence offsets of heterojunctions, HSE06 was 0.12 eV off on average (23% of their size). That missed our marks, but beat predicting no change between like cases. HSE06's isotropic hyperfine couplings were a median of 22% from 9 measured ones. That missed our marks, but beat predicting no change between like cases."], "members": [{"member": "0.3 Å into the Si from interface 1, the (001) interface of Si₀.₇₅Ge₀.₂₅ under Si (at Si125, which was bonded to four Si)", "HSE06": 1.66, "HISS": 1.79, "r²SCAN": 1.39}, {"member": "2.4 Å into the Si from interface 1, the (001) interface of Si₀.₇₅Ge₀.₂₅ under Si (at Si140, which was bonded to four Si)", "HSE06": 1.66, "HISS": 1.79, "r²SCAN": 1.39}, {"member": "3.7 Å into the Si from interface 1, the (001) interface of Si₀.₇₅Ge₀.₂₅ under Si (at Si145, which was bonded to four Si)", "HSE06": 1.72, "HISS": 1.85, "r²SCAN": 1.44}, {"member": "7.2 Å into the Si from interface 1, the (001) interface of Si₀.₇₅Ge₀.₂₅ under Si (at Si180, which was bonded to four Si)", "HSE06": 1.71, "HISS": 1.84, "r²SCAN": 1.43}], "agreement": {"margin": 0.05, "all methods": {"on_each_member's_sign": {"agree": 4, "disagree": 0}, "on_each_pair's_order": {"agree": 0, "disagree": 0, "too_close_to_tell": 6}}, "HISS against HSE06": {"on_each_member's_sign": {"agree": 4, "disagree": 0}, "on_each_pair's_order": {"agree": 2, "disagree": 0, "too_close_to_tell": 4}, "mean_difference": 0.13, "mean_absolute_difference_as_percent_of_the_mean_size": 7.7, "mean_absolute_difference_in_changes_between_members_as_percent_of_their_mean_size": null}, "r²SCAN against HSE06": {"on_each_member's_sign": {"agree": 4, "disagree": 0}, "on_each_pair's_order": {"agree": 0, "disagree": 0, "too_close_to_tell": 6}, "mean_difference": -0.275, "mean_absolute_difference_as_percent_of_the_mean_size": 16.3, "mean_absolute_difference_in_changes_between_members_as_percent_of_their_mean_size": null}}}, {"quantity": "the formation energy of charge −1, in eV, with atoms exchanged with their elements and the Fermi level at the valence edge of Si₀.₇₅Ge₀.₂₅", "methods_and_checks": ["Plane-wave PAW DFT, with waves that fade out about a cutoff of 510 eV and end at 561, the one k-point (¼, ¼, ¼) and 0.01 eV of Gaussian smearing. The meta-GGA r²SCAN and the screened hybrid HSE06 each relaxed all the atoms, at a fixed lattice. Each cell is a periodic stack of 200 to 350 atoms or so, and a charge's images are corrected for in a model of layered dielectrics. Each charge has the lowest form that a search found near that site with the charge kept at the defect. Where a level lies outside the stack's gap, one of its charges is only metastable, and may lie several eV over a form that gives its carrier to the bands. A layer's band edges are calculated apart, in the same functional on a k-mesh, and lined up by the potential at its inner atoms. They are the bulk material's, and lack a thin layer's confinement, though a monolayer's are those of the lone sheet. A crystal's have r²SCAN's shift from spin–orbit coupling, which nothing else has, and a glass's lie in the tails of its bands. Against 10 measured levels of dangling bonds at Si and SiC under SiO₂, HSE06 was 0.58 eV off on average (28% of the gap). That failed our check, as it did no better between like cases than predicting no change. On Si its +1/0 levels were on average 0.31 eV too low (28%), and its 0/−1 levels 0.13 eV too high (12%). On SiC those of a C adatom over a second-layer C, which may not be the measured centre, were 2.01 eV too high (62%). Against 46 measured levels of main-group defects in bulk crystals, placed in the middle of such stacks' channels, HSE06 gave a value for 43, and was 0.13 eV off on average (7% of the gap). That missed our marks, but beat predicting no change between like cases. Against 24 measured levels of transition metals placed likewise, HSE06 was 0.18 eV off on average (13% of the gap). That passed our check. Against 7 measured valence offsets of heterojunctions, HSE06 was 0.12 eV off on average (23% of their size). That missed our marks, but beat predicting no change between like cases. HSE06's isotropic hyperfine couplings were a median of 22% from 9 measured ones. That missed our marks, but beat predicting no change between like cases."], "members": [{"member": "0.3 Å into the Si from interface 1, the (001) interface of Si₀.₇₅Ge₀.₂₅ under Si (at Si125, which was bonded to four Si)", "HSE06": 2.27, "HISS": 2.7, "r²SCAN": 1.79}, {"member": "2.4 Å into the Si from interface 1, the (001) interface of Si₀.₇₅Ge₀.₂₅ under Si (at Si140, which was bonded to four Si)", "HSE06": 2.28, "HISS": 2.7, "r²SCAN": 1.79}, {"member": "3.7 Å into the Si from interface 1, the (001) interface of Si₀.₇₅Ge₀.₂₅ under Si (at Si145, which was bonded to four Si)", "HSE06": 2.34, "HISS": 2.76, "r²SCAN": 1.85}, {"member": "7.2 Å into the Si from interface 1, the (001) interface of Si₀.₇₅Ge₀.₂₅ under Si (at Si180, which was bonded to four Si)", "HSE06": 2.34, "HISS": 2.76, "r²SCAN": 1.85}], "agreement": {"margin": 0.05, "all methods": {"on_each_member's_sign": {"agree": 4, "disagree": 0}, "on_each_pair's_order": {"agree": 4, "disagree": 0, "too_close_to_tell": 2}}, "HISS against HSE06": {"on_each_member's_sign": {"agree": 4, "disagree": 0}, "on_each_pair's_order": {"agree": 4, "disagree": 0, "too_close_to_tell": 2}, "mean_difference": 0.423, "mean_absolute_difference_as_percent_of_the_mean_size": 18.3, "mean_absolute_difference_in_changes_between_members_as_percent_of_their_mean_size": null}, "r²SCAN against HSE06": {"on_each_member's_sign": {"agree": 4, "disagree": 0}, "on_each_pair's_order": {"agree": 4, "disagree": 0, "too_close_to_tell": 2}, "mean_difference": -0.487, "mean_absolute_difference_as_percent_of_the_mean_size": 21.1, "mean_absolute_difference_in_changes_between_members_as_percent_of_their_mean_size": null}}}]}